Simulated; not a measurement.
{"formula": "YZnGa", "space_group": "Immm", "property": "Bader charges", "method": {"name": "r²SCAN, with Bader's analysis of the density", "program": "our DFT code", "known_error": "In our tests on over 100 crystals, our DFT code's and VASP's mean charges of an element differed by 0.01 e in the median, and by about 0.3 e at most, in perchlorates, where our DFT code's match a calculation with all the electrons."}, "notes": ["A Bader charge is not an oxidation state: in a salt it's usually smaller, and in an alloy it also counts how the atoms share the space.", "Our own script averages the atoms' charges, and gives any maximum of the density on a bond between two like atoms of a non-metal or metalloid to those atoms.", "Electrons between the atoms, as in an electride, count as an atom's unless the density has a maximum there."], "caution": "The crystal's structure or ground state is in some doubt; see the notes after the results.", "structure": {"cell": {"a": 4.339, "b": 7.355, "c": 7.551}, "sites": [["Y", "4g", 0, 0.2523, 0], ["Zn", "4i", 0, 0, 0.3336], ["Ga", "4j", 0.5, 0, 0.167]], "relaxed_in": "r²SCAN", "starting_structure": "a calculated one from the Alexandria database"}, "values": {"mean_charges_e": {"Y": 1.62, "Zn": -0.64, "Ga": -0.97}, "mean_basin_volumes_Å3": {"Y": 16.4, "Zn": 20.2, "Ga": 23.6}}, "ground_state": {"method": "r²SCAN", "program": "our DFT code", "energy_above_hull_meV_per_atom": 38, "magnetic_order": "none"}, "notes_on_the_results": {"notes": ["The remaining notes are on the crystal's structure and ground state.", "The crystal's relaxation began in space group C2/m with 6 atoms in the primitive cell, and ended within 0.03 Å of the higher symmetry of space group Immm.", "The crystal lies 38 meV per atom above another structure of this formula, one built by analogy with a form of ErZnGa, in space group P6_3mc.", "Another structure of this formula, one from the Materials Project in space group P6_3/mmc, lies 13 meV per atom below the crystal."]}, "run_times": {"this_property": ["Our DFT code, r²SCAN single point with Bader charges (6 atoms, 768 k-points): 39 s on 4 vCPUs (Intel Xeon)."]}}